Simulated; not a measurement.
{"formula": "Er3Cu3Sb4", "space_group": "I-43d", "property": "refractive index and optical absorption", "method": {"name": "r²SCAN by independent particles, moved to HSE06's gap, without excitons, local fields, phonons or spin–orbit coupling", "program": "our DFT code", "known_error": "We have no test with 4f electrons held in the core, and in our tests on 54 other crystals with direct gaps over 1.2 eV, it missed the refractive index measured below the gap by 3% on average."}, "notes": ["If p, d or f levels of Sb form a band edge, spin–orbit coupling mixes them, which can brighten a weak or forbidden transition, though not one that parity forbids. The 4f electrons of Er are held in the core, so every transition from or to them is missing, and the real crystal can absorb light below these onsets.", "The onsets share the error of HSE06's gap. In our tests on 80 compounds of Cu or Ag, HSE06 missed the measured gap by 0.35 eV on average, and was usually too narrow.", "The remaining notes are on the crystal's structure and ground state.", "Er is calculated as trivalent, with its 4f electrons held in the core, so their moment and levels are left out. Its PAW file is pslibrary's, regenerated with an added f projector that was set by agreement with VASP.", "With spin–orbit coupling a gap in r²SCAN is usually too narrow, so it needn't be nearer the real one than the gap without.", "The ground state's values with spin–orbit coupling are our DFT code's without it, plus the changes that VASP finds in r²SCAN, since our DFT code can't add it with our PAW files that hold 4f electrons in the core."], "caution": "Some of these results are doubtful; see the notes after them.", "structure": {"cell": {"a": 9.489}, "sites": [["Er", "12a", 0.375, 0, 0.25], ["Cu", "12b", 0.875, 0, 0.25], ["Sb", "16c", 0.0788, 0.0788, 0.0788]], "relaxed_in": "r²SCAN", "starting_structure": "a calculated one from the Materials Project"}, "values": {"refractive_index_at_long_wavelengths": 4.59, "electronic_permittivity": 21.1, "refractive_index_at_589_nm": 5.18, "abbe_number": null, "onset_of_direct_absorption_at_1_per_μm_eV": 0.87, "onset_above_band_gap_eV": 0.21, "onset_of_direct_absorption_at_10_per_μm_eV": 1.44, "direct_absorption_at_589_nm_per_μm": 56, "efficiency_of_an_ideal_solar_cell_0.5_μm_thick_by_direct_absorption_percent": 18.6}, "ground_state": {"method": "r²SCAN", "program": "our DFT code", "energy_above_hull_meV_per_atom": 0, "magnetic_order_without_4f_moments": "none"}, "notes_on_the_results": {"notes": ["Every transition is moved up by 0.21 eV, which makes the least direct gap 0.73 eV, as in HSE06. The band gap in HSE06 is 0.66 eV, and without phonons nothing is absorbed between the two.", "The transition across r²SCAN's least direct gap, at Γ, is weak: its Kane energy 2|p|²/m is 0.32 eV, as a mean over polarisations. Several states lie at each end, and the Kane energy is summed over those at one end. The first transition at that point whose mean Kane energy is 1 eV or more lies 0.84 eV higher.", "Up to 8 eV, the mean ε₂, smoothed by 0.1 eV, has peaks of 29 at 2.3 eV and 23 at 3.4 eV.", "Light of 589 nm lies above the direct gap, so the index there is the real part of a complex one, which we haven't tested and which can change fast with the wavelength. The index doesn't rise from 656 nm to 486, where it is 5.87 and 4.46, so it has no Abbe number.", "Sunlight (AM1.5G) offers 61.1 mA/cm² above the band gap of 0.66 eV, of which a film 500 nm thick on a mirror, with no reflection at its front, absorbs 53.4 by direct transitions. With only the radiative loss of a perfect absorber with that gap, a film's efficiency would be 18.6%.", "Spin–orbit coupling, which is left out, narrows the least direct gap by an estimated 0.08 eV, and may move the onsets by as much.", "The remaining notes are on the crystal's structure and ground state.", "The ground state's band edges weren't searched for again with spin–orbit coupling, so its gap with that may be too wide.", "Without spin–orbit coupling, a narrow gap in r²SCAN of a compound of Sb, Te, Hg or Tl can be too wide as well as too narrow."]}, "run_times": {"this_property": ["Our DFT code, HSE06 single point with band energies (20 atoms, 32 k-points, bands at 1 k-point): 2.2 min on 16 vCPUs (AMD EPYC).", "Our DFT code, r²SCAN single point with independent-particle optics (20 atoms, 5×5×5 k-mesh, 261 bands, k·p interpolation between the k-points): 2.5 min on 4 vCPUs (AMD EPYC).", "Our DFT code, r²SCAN single point with independent-particle optics (20 atoms, 5×5×5 k-mesh, 1 k-point for the optics, 59 empty bands): 61 s on 4 vCPUs (AMD EPYC).", "Together these used 49 vCPU-minutes."]}}